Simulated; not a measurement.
{"material": "amorphous Sb₃₄Te₃₉Se₂₇", "family": "infrared chalcogenide glasses", "design": {"base": "Sb", "second": "Se", "second_percent": 27, "third": "Te", "third_percent": 39, "fourth": null, "fourth_percent": 0}, "nominal_atomic_percent": {"Sb": 34.0, "Se": 27.0, "Te": 39.0}, "method": "One cell of this glass, which learned potentials quenched from the melt and DFT then relaxed. One cell's values scatter about the glass's. The melts were cooled under a load, which was chosen to bring six trial glasses near their measured densities. So fast a quench leaves more disorder than a real glass has, and the composition may really crystallise or unmix. VASP then calculated the cells in r²SCAN+rVV10 at one k-point, without spin. A cell counts as relaxed if no force is over 0.15 eV/Å. A learned potential proposes how the ions follow a strain or a field, and directions in which it slides are pinned. That can leave one cell's modulus a fifth too high. The moduli are Voigt's averages, an upper bound. Neighbours are counted within 0.4 Å of the sum of their covalent radii but not across four-membered rings, and their means are over the atoms. The mean bond length averages each kind of bond's median. The formation energy is from the elements' crystals and molecules, whose runs had their own cutoff and k-meshes, with no correction. The electrons' responses are plain r²SCAN's. The spectrum is of independent electrons on a finer mesh, with the empty bands raised by HSE06's shift. Tauc's line is fitted where α is 100,000 to 400,000 per cm. The index is at 1550 nm, from that spectrum alone. The index leaves out the defects' absorption, below the Tauc gap or under 0.25 eV in r²SCAN. A nearly gapless cell's index can be a fifth from the others'.", "check_against_measurements": {"summary": "Against measurements on chalcogenide films and glasses, this method's mean error, and its root-mean-square error in a change, were: density 3% low and 4% (32 cases, and 1 with no value); Young's modulus 14% low and 20% (32 cases); index 7% high and 11% (18 cases); dielectric constant κ 4% high and 24% (8 cases, and 2 with no value); Tauc gap 22% low and 29% (27 cases). Over amorphous materials of all sorts, they were 1% high and 2% for 50 bond lengths, and 1% high and 13% for 53 coordination numbers. Between like materials the Tauc gap did no better than predicting no change. There were too few cases to judge dielectric constant κ. No formation energy or thermal conductivity was compared.", "properties": {"density": {"bar": "met", "least_change_taken_as_resolved": "10%"}, "Young's modulus": {"bar": "missed, with an error in a change of 20%, against a bar of 13% and 44% for predicting no change", "least_change_taken_as_resolved": "22%"}, "refractive index": {"bar": "missed, with an error in a change of 11%, against a bar of 3.5% and 22% for predicting no change", "least_change_taken_as_resolved": "13%"}, "mean bond length": {"bar": "missed, with an error in a change of 2.7% among films, against a bar of 2% and 22% for predicting no change", "least_change_taken_as_resolved": "4%"}, "mean coordination number": {"bar": "missed, with an error in a change of 13% (15% among films), against a bar of 10% and 69% for predicting no change", "least_change_taken_as_resolved": "17%"}}, "failed": {"Tauc gap, between like materials": "an error in a change of 29%, against a bar of 9% and 24% for predicting no change"}}, "atoms_in_the_cell": {"Sb": 34, "Se": 27, "Te": 39}, "density_g_per_cm3": 5.499, "youngs_modulus_gpa": 16.979, "mean_coordination": 2.54, "mean_bond_length_angstrom": 2.763, "formation_energy_ev_per_atom": -0.062, "bulk_modulus_gpa": 14.926, "shear_modulus_gpa": 6.478, "failures": [], "structure_from_the_learned_potential": {"cubic_cell_side_angstrom": 14.813, "positions_angstrom": {"Sb": [[13.565, 6.478, 7.158], [7.026, 11.144, 7.507], [4.744, 9.186, 0.642], [5.948, 0.287, 12.188], [8.283, 6.977, 1.025], [7.95, 3.705, 5.124], [5.343, 13.628, 1.041], [12.162, 3.19, 14.659], [13.775, 1.028, 11.59], [2.641, 13.686, 10.98], [0.083, 4.396, 3.373], [12.421, 8.428, 0.842], [10.129, 8.687, 7.489], [5.379, 7.149, 12.07], [7.313, 0.446, 7.671], [12.199, 2.421, 7.575], [0.697, 0.233, 7.753], [6.721, 4.845, 8.583], [13.249, 0.667, 4.586], [10.875, 6.439, 4.029], [3.44, 5.07, 1.821], [2.828, 5.358, 7.969], [5.854, 7.051, 4.47], [1.515, 10.444, 13.792], [7.546, 4.029, 12.788], [14.183, 11.13, 3.142], [9.635, 11.206, 1.103], [12.677, 14.001, 0.898], [1.121, 9.603, 6.419], [4.369, 1.917, 3.381], [2.83, 13.393, 5.133], [10.618, 13.046, 6.984], [8.048, 13.346, 4.068], [13.943, 12.199, 10.229]], "Se": [[7.854, 6.253, 11.453], [0.177, 12.888, 1.39], [12.182, 4.804, 5.559], [10.99, 9.611, 2.703], [0.074, 13.519, 5.268], [5.654, 3.43, 6.674], [14.79, 9.086, 1.577], [5.4, 9.83, 5.808], [11.605, 13.72, 3.233], [9.416, 3.573, 0.883], [1.775, 10.595, 4.091], [0.035, 13.387, 12.409], [11.535, 10.765, 8.586], [6.11, 13.823, 5.774], [3.942, 2.507, 0.923], [2.98, 14.585, 2.802], [11.626, 11.926, 14.435], [3.227, 11.358, 0.777], [5.97, 6.419, 14.691], [12.48, 6.078, 1.949], [2.671, 4.03, 4.148], [8.907, 11.052, 5.701], [7.586, 8.439, 3.07], [11.139, 1.363, 13.132], [0.944, 5.248, 1.087], [8.779, 13.324, 8.828], [1.247, 12.286, 8.723]], "Te": [[4.982, 7.078, 8.646], [12.77, 8.607, 5.457], [5.809, 10.127, 12.439], [10.699, 11.407, 10.947], [4.625, 3.17, 9.862], [8.389, 2.123, 10.791], [5.422, 13.616, 9.879], [1.859, 6.937, 5.694], [3.236, 10.718, 11.456], [11.492, 5.386, 12.941], [12.461, 14.654, 8.779], [1.431, 1.635, 10.204], [13.966, 6.521, 13.121], [0.033, 2.793, 6.559], [7.94, 9.037, 9.239], [3.318, 0.812, 6.802], [0.117, 2.55, 13.695], [9.888, 4.055, 9.454], [14.547, 1.746, 2.373], [8.782, 9.228, 14.038], [12.641, 3.683, 10.09], [2.691, 7.829, 13.9], [8.385, 6.234, 6.322], [3.539, 7.937, 2.948], [7.093, 0.814, 2.403], [9.518, 0.726, 5.787], [10.43, 3.525, 3.254], [11.563, 6.938, 9.152], [8.914, 0.942, 0.044], [11.915, 9.244, 12.14], [0.784, 4.728, 11.663], [6.056, 11.6, 2.793], [4.67, 4.028, 12.467], [3.41, 0.125, 13.415], [7.523, 13.249, 13.754], [3.614, 10.45, 7.568], [1.169, 6.86, 9.623], [14.482, 9.54, 11.119], [6.515, 4.692, 2.892]]}}, "structure_relaxed_by_dft": {"cubic_cell_side_angstrom": 15.033, "positions_angstrom": {"Sb": [[13.626, 6.727, 7.112], [7.023, 11.318, 7.48], [4.744, 9.492, 0.54], [6.105, 0.28, 12.333], [8.167, 7.113, 1.299], [8.042, 3.672, 5.076], [5.782, 13.954, 1.021], [12.468, 3.187, 14.876], [14.188, 0.925, 11.783], [2.794, 13.758, 11.172], [0.125, 4.113, 3.539], [12.333, 8.767, 0.803], [10.244, 9.011, 7.561], [5.52, 7.238, 12.367], [7.415, 0.393, 7.806], [12.381, 2.483, 7.66], [0.721, 0.293, 7.886], [7.004, 5.051, 8.643], [13.424, 0.516, 4.558], [11.066, 6.63, 3.983], [3.329, 4.892, 1.864], [3.148, 5.234, 8.235], [5.933, 7.058, 4.841], [1.431, 10.509, 14.136], [7.644, 4.156, 12.945], [14.359, 11.323, 3.084], [9.64, 11.5, 1.139], [12.827, 14.109, 0.762], [1.103, 9.873, 6.285], [4.404, 1.709, 3.528], [2.742, 13.467, 5.274], [10.799, 13.354, 7.075], [8.184, 13.621, 4.222], [14.281, 12.357, 10.328]], "Se": [[7.948, 6.424, 11.659], [0.127, 13.062, 1.299], [12.431, 5.011, 5.523], [11.012, 9.899, 2.763], [15.021, 13.638, 5.472], [5.842, 3.48, 6.924], [14.787, 9.222, 1.564], [5.384, 9.991, 5.806], [11.828, 13.914, 3.175], [9.58, 3.808, 0.934], [1.766, 10.772, 3.924], [0.196, 13.541, 12.581], [11.684, 11.048, 8.652], [6.177, 14.091, 5.856], [3.899, 2.377, 1.097], [3.198, 14.503, 2.92], [11.775, 11.972, 14.647], [3.135, 11.532, 0.782], [5.923, 6.612, 14.994], [12.435, 6.358, 1.801], [2.704, 3.96, 4.28], [8.912, 11.262, 5.713], [7.402, 8.593, 3.296], [11.209, 1.557, 13.304], [0.793, 5.07, 1.21], [8.891, 13.476, 8.864], [1.379, 12.481, 8.854]], "Te": [[5.14, 7.198, 8.64], [12.814, 8.815, 5.405], [5.801, 10.393, 12.977], [11.002, 11.481, 11.13], [4.748, 3.377, 9.936], [8.393, 2.284, 10.89], [5.613, 13.714, 10.094], [1.827, 7.176, 5.608], [3.25, 10.818, 11.785], [11.898, 5.357, 13.105], [12.536, 14.933, 8.839], [1.547, 1.603, 10.384], [14.33, 6.607, 13.32], [0.023, 2.867, 6.736], [8.019, 9.262, 9.285], [3.331, 0.754, 6.828], [0.134, 2.501, 13.903], [10.082, 4.2, 9.689], [14.895, 1.522, 2.434], [8.744, 9.382, 14.504], [12.813, 3.727, 10.193], [2.699, 7.934, 14.351], [8.65, 6.119, 6.335], [3.441, 7.718, 3.415], [7.235, 0.95, 2.501], [9.602, 0.826, 5.931], [10.531, 3.632, 3.302], [11.658, 7.109, 9.121], [9.137, 1.262, 0.06], [12.324, 9.308, 12.168], [0.828, 4.822, 11.832], [6.463, 11.796, 2.629], [4.749, 4.217, 12.628], [3.629, 14.982, 13.613], [7.865, 13.652, 13.987], [3.538, 10.597, 7.57], [1.487, 6.822, 9.841], [14.845, 9.68, 11.039], [6.447, 4.82, 2.99]]}}, "run_times": ["melt and quench on a learned NEP in LAMMPS, and an anneal on PET-MAD-S 1.6, 6 runs (100 atoms): 830 to 1,445 s each on 4 vCPUs (AMD EPYC, Intel Xeon).", "r²SCAN+rVV10 relaxation in VASP, 6 runs (100 atoms): 852 to 2,481 s each on 16 vCPUs (AMD EPYC, Intel Xeon).", "r²SCAN response to a field in VASP, with no result, 3 runs: 73 to 109 s each on 16 vCPUs (AMD EPYC, Intel Xeon).", "r²SCAN+rVV10 elastic constants in VASP, 6 runs (100 atoms): 946 to 1,851 s each on 16 vCPUs (AMD EPYC, Intel Xeon).", "HSE06 levels in VASP, 4 runs (100 atoms): 194 to 401 s each on 16 vCPUs (AMD EPYC, Intel Xeon).", "r²SCAN optical spectrum in VASP, 4 runs (100 atoms): 566 to 956 s each on 16 vCPUs (AMD EPYC).", "r²SCAN response to a field in VASP (100 atoms): 3,310 s on 16 vCPUs (AMD EPYC).", "r²SCAN+rVV10 force constants in VASP (100 atoms): 1,406 s on 16 vCPUs (AMD EPYC)."]}